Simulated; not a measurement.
{"formula": "BaLa2Se3", "space_group": "P-3m1", "property": "relaxed structure and formation energy", "method": {"name": "r²SCAN+rVV10", "program": "dft", "known_error": "On compounds with a large volume per atom in our tests, it missed measured formation enthalpies by 0.06 eV per atom and volumes by 1.7% on average. Its competing phases and elements may have used any of our builds. Put on one zero, their energies agreed within 0.13 meV per atom in nine of ten, but about one magnetic run in fifty ended in another state."}, "notes": ["A learned potential took the relaxation's first steps, and DFT finished it. No distortion of lower symmetry was looked for, except any that an order of spins or orbitals brings, so the crystal may be unstable against one.", "The hull is built from a list of measured and predicted phases of these elements, in the same method. Most of those were relaxed by a learned potential and then loosely by DFT, which in a few left the potential's cell as it was.", "The states at the Fermi level are averaged over about 0.1 eV.", "A label such as Se1 counts that element's sites, in the structure's order.", "The formation energy is relative to bcc Ba, double hcp La and trigonal Se.", "Our list of phases has no other structure of this formula, so none was compared."], "values": {"formation_energy_eV_per_atom": -2.298, "energy_above_hull_meV_per_atom": 17, "cohesive_energy_eV_per_atom": 5.43, "band_gap_eV": 0.0, "states_at_fermi_level_per_eV_per_atom": 0.41, "unenhanced_sommerfeld_coefficient_mJ_per_K2_per_mol_of_atoms": 0.96, "density_g_per_cm3": 5.96, "volume_Å3_per_atom": 30.29, "magnetic_order": "none", "dimensions_of_bonding": 3, "is_polar": false, "nearest_neighbours_Å": {"La–Se": 3.04, "Ba–Se": 3.24}, "neighbours": {"Ba": "6 Se at 3.24 Å [BaSe₆ octahedron, angles 85 to 95°]", "La": "6 Se (3 at 3.04 and 3 at 3.08 Å) [LaSe₆ octahedron]", "Se1": "6 La at 3.04 Å", "Se2": "3 La at 3.08 Å and 3 Ba at 3.24 Å"}, "lowest_mixture_of_other_formulas": [{"formula": "LaSe", "space_group": "Fm-3m", "share_of_atoms": 0.667, "formation_energy_eV_per_atom": -2.274, "structure_is_from": "the Materials Project"}, {"formula": "BaSe", "space_group": "Fm-3m", "share_of_atoms": 0.333, "formation_energy_eV_per_atom": -2.395, "structure_is_from": "the Materials Project"}], "energy_above_that_mixture_meV_per_atom": 17}, "structure": {"cell": {"a": 4.383, "c": 10.924}, "sites": [["Ba", "1a", 0, 0, 0], ["La", "2d", "1/3", "2/3", 0.3461], ["Se", "1b", 0, 0, 0.5], ["Se", "2d", "1/3", "2/3", 0.8147]], "relaxed_in": "r²SCAN+rVV10", "before_relaxation": {"source": "a calculated one from the Open Quantum Materials Database", "space_group": "P-3m1", "cell": {"a": 4.403, "c": 10.983}, "sites": [["Ba", "1a", 0, 0, 0], ["La", "2d", "1/3", "2/3", 0.347], ["Se", "1b", 0, 0, 0.5], ["Se", "2d", "1/3", "2/3", 0.8126]]}}, "notes_on_the_results": {"notes": ["Through its 6 Se, Ba shares edges with 6 Ba and 6 La, and corners with 6 La. Through its 6 Se, La shares edges with 3 Ba and 9 La, and corners with 3 Ba and 3 La (La–Se–La 180°).", "The relaxed crystal is itself among the listed phases, one from OQMD.", "No lower state came from starting with parallel or opposed spins. The first, coarse run had moments, which died in the relaxation."]}, "run_times": {"relaxation_and_ground_state": ["The learned potential PET-MAD, first guess at the structure, which DFT may not use (6 atoms): 12 s on 4 vCPUs (AMD EPYC).", "r²SCAN+rVV10 single point, 12 runs: from 5 s (6 atoms, 54 k-points, spin-polarised) to 39 s (12 atoms, 128 k-points, spin-polarised, light settings) on 4 vCPUs, summing to 2.9 min.", "r²SCAN+rVV10 relaxation, 2 runs (6 atoms, 4 steps): 24 s (605 k-points) and 86 s (243 k-points, spin-polarised) on 4 vCPUs.", "r²SCAN+rVV10 relaxation (6 atoms, 243 k-points, spin-polarised, 4 steps): 6 s on 16 vCPUs (AMD EPYC).", "r²SCAN+rVV10 single point with band energies (6 atoms, 243 k-points, bands at 139 k-points): 12 s on 4 vCPUs (Intel Xeon 6975P-C).", "Together these used 22 vCPU-minutes."]}}